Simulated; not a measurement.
{"formula": "Sr2Ag4Al3", "space_group": "Fmmm", "property": "orbital make-up of the electronic states", "method": {"name": "r²SCAN, with Löwdin's projections of the states", "program": "our DFT code", "known_error": "In our tests on 61 crystals, our DFT code and VASP agreed within 0.05 eV on a centre and 1 point on a share nine times in ten, but another choice of orbitals often changes a share by 10 to 60% of itself, and typically moves a centre by 0.1 eV, or by 0.3 for an early metal's d and 0.7 for a metal's p."}, "notes": ["Our DFT code projects the states on free atoms' orbitals, made orthogonal by Löwdin's method, and our own script averages over energy, so counts and shares are approximate.", "A shell's centre is the mean energy of the middle 80% of its filled states, over all its element's atoms, and its marks are the means around their 10% and 90% points. Its count includes its share of the bonds, so a formally empty shell has one too.", "Energies are from the Fermi level, and states are counted down to −12 eV, or −17 for Al 3p. A shell may have gaps between its marks, so its centre is a mean and needn't be a level. Weight in a distant band can pull a mark far out, and the centre too.", "Densities of states are of both spins, and are converged to about 5%, except beside narrow peaks and in dips. Those at the Fermi level are averaged over about 0.1 eV, so beside a steep edge they take in its tail.", "The rest of the states lies in shells that aren't named, such as most elements' outer s, or in no orbital, as between the atoms. Most metals' empty p shells aren't projected on, so their neighbours' counts and shares take in part of that weight.", "The empty d shell of Sr is projected on for the shares, and not for the counts.", "The d shell of Sr is wide enough to take in part of the neighbours' states, so its weight at the Fermi level can be too high."], "values": {"filled_shells": {"Ag 4d": {"electrons_per_atom": 9.8, "centre_eV": -5.12, "lower_mark_eV": -5.8, "upper_mark_eV": -4.2}, "Al 3p": {"electrons_per_atom": 2.6, "centre_eV": -2.95, "lower_mark_eV": -6.8, "upper_mark_eV": -0.5}}, "states_at_the_fermi_level_per_eV_per_atom": 0.43, "mean_states_per_eV_per_atom_in_ranges_from_the_fermi_level": {"−1.5 to 0 eV": 0.39, "−0.3 to 0 eV": 0.43, "0 to 0.3 eV": 0.42, "0 to 1.5 eV": 0.34}, "shares_at_the_fermi_level_percent": {"Al 3p": 35, "Sr 4d": 32, "Ag 4d": 5, "the rest": 28}, "states_at_the_fermi_level_per_eV_per_atom_of_its_element": {"Sr 4d": 0.63, "Ag 4d": 0.048, "Al 3p": 0.45}}, "structure": {"cell": {"a": 5.523, "b": 9.929, "c": 14.149}, "sites": [["Sr", "8i", 0, 0, 0.3601], ["Ag", "16m", 0, 0.1797, 0.1628], ["Al", "4a", 0, 0, 0], ["Al", "8e", 0.25, 0.25, 0]], "relaxed_in": "r²SCAN", "starting_structure": "a calculated one from the Alexandria database"}, "ground_state": {"method": "r²SCAN", "program": "our DFT code", "energy_above_hull_meV_per_atom": 78, "magnetic_order": "none"}, "notes_on_the_results": {"notes": ["Within 1.5 eV of the Fermi level the density of states, per eV and atom and averaged over about 0.1 eV, is highest (0.46) at −0.05 eV. Within 1.5 eV of the Fermi level it is lowest (0.25) at +1.15 eV."]}, "run_times": {"this_property": ["Our DFT code, r²SCAN single point with density of states, 2 runs (9 atoms, 8×8×8 k-mesh, 15×15×15 k-mesh for the density of states): 34 to 38 s each on 16 vCPUs (AMD EPYC).", "Of these, the runs added for the analysis of the shells (methods run: r²SCAN) used 10 vCPU-minutes.", "Of these, the runs added for the analysis of the Fermi level (methods run: r²SCAN) used 9.1 vCPU-minutes.", "A calculation may also rest on runs that weren't added for it."]}}